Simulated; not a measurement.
{"formula": "InGaThCl6", "space_group": "P-31c", "property": "effective masses", "method": {"name": "r²SCAN+rVV10 without spin–orbit coupling or phonons, as the bare bands' conductivity masses, averaged over each edge's carriers at 300 K", "program": "The DFT code and BoltzTraP2 26.3.1"}, "notes": ["A carrier's mass is the harmonic mean over directions.", "The distance to the next band is the least at one k-point, among the states within 0.1 eV of the edge.", "A density-of-states mass gives the effective density of states at 300 K, and can lie under the conductivity mass where a band isn't parabolic.", "In reality an actinide's 5f bands are much changed by spin–orbit coupling and by correlation, which are left out, so the figures for any edge that is made of them are only a rough guide.", "The remaining notes are on the crystal's structure and ground state.", "The gap of a halide in r²SCAN+rVV10 is typically 25 to 35% too narrow, by our tests."], "caution": "Some of these results are doubtful; see the notes after them.", "values": {"electron_mass_mₑ": 33, "electron_masses_by_direction_mₑ": {"in the ab plane": 45, "along c": 21}, "electron_density_of_states_mass_mₑ": 12, "effective_density_of_conduction_states_at_300_K_per_cm3": 9.8e+20, "conduction_bottom_at": "Γ", "distance_to_the_next_conduction_band_eV": 0.0, "hole_mass_mₑ": 1.6, "hole_masses_by_direction_mₑ": {"in the ab plane": 1.2, "along c": 5.8}, "hole_density_of_states_mass_mₑ": 1.9, "effective_density_of_valence_states_at_300_K_per_cm3": 6.4e+19, "valence_top_at": "Γ", "distance_to_the_next_valence_band_eV": 0.0}, "structure": {"cell": {"a": 7.508, "c": 12.189}, "sites": [["In", "2b", 0, 0, 0], ["Ga", "2c", "1/3", "2/3", 0.25], ["Th", "2d", "2/3", "1/3", 0.25], ["Cl", "12i", 0.028, 0.3769, 0.627]], "relaxed_in": "r²SCAN+rVV10", "starting_structure": "a calculated one from the Alexandria database"}, "ground_state": {"method": "r²SCAN+rVV10", "program": "dft", "energy_above_hull_meV_per_atom": 115, "magnetic_order": "none"}, "notes_on_the_results": {"notes": ["HSE06 puts the conduction bottom at M, so the electrons' masses may differ from these."], "on_the_method": {"known_error": "We have no test on bands as narrow as its electrons', whose masses depend strongly on the functional, and whose real carriers often hop as small polarons."}}, "run_times": {"this_property": ["r²SCAN+rVV10 single point with band energies, 5 runs (18 atoms, 18 k-points): from 11 s (bands at 24 k-points) to 63 s (bands at 320 k-points) on 16 vCPUs, summing to 2.6 min.", "BoltzTraP2, band interpolation and Boltzmann transport (18 atoms, 16 bands, 79 irreducible k-points): 5 s on 4 vCPUs (AMD EPYC).", "Together these used 41 vCPU-minutes."]}}